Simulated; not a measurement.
{"formula": "(CH3NH3)2NaRuCl6", "space_group": "C2/m", "property": "effective masses", "method": {"name": "r²SCAN+rVV10 without spin–orbit coupling or phonons, as the bare bands' conductivity masses, averaged over each edge's carriers at 300 K", "program": "The DFT code and BoltzTraP2 26.3.1"}, "notes": ["A carrier's mass is the harmonic mean over directions.", "The distance to the next band is the least at one k-point, among the states within 0.1 eV of the edge.", "A density-of-states mass is that of one band with both spins which would hold as many carriers.", "The moments are held in their order, which a real crystal may have lost at 300 K. Another order, even of nearly the same energy, can halve or double a heavy mass.", "Values are capped at 50 mₑ. A heavier mass is only rough, and the interpolation's noise can make it far too light.", "Coordinates of k are in the reciprocal axes of the conventional cell.", "The remaining notes are on the crystal's structure and ground state.", "Without a U, the gap in r²SCAN+rVV10 of a compound with moments on an open d shell can be several times too narrow.", "r²SCAN+rVV10 can choose the wrong magnetic order, or give one to a crystal that really has none."], "caution": "Some of these results are doubtful; see the notes after them.", "structure": {"cell": {"a": 12.608, "b": 7.062, "c": 6.761, "beta": 90.87}, "sites": [["Na", "2a", 0, 0, 0], ["Ru", "2c", 0, 0, 0.5], ["C", "4i", 0.3193, 0, 0.8707], ["N", "4i", 0.3385, 0, 0.6534], ["H", "4i", 0.2346, 0, 0.895], ["H", "4i", 0.2695, 0, 0.5699], ["H", "8j", 0.1192, 0.3836, 0.3898], ["H", "8j", 0.1451, 0.3741, 0.0645], ["Cl", "4i", 0.1558, 0, 0.3012], ["Cl", "8j", 0.0719, 0.238, 0.7102]], "relaxed_in": "r²SCAN+rVV10", "starting_structure": "a calculated one from the Open Quantum Materials Database"}, "values": {"electron_mass_mₑ": 8.1, "electron_masses_by_direction_mₑ": {"along b": 3.1, "along c": 22, "along a": "over 50"}, "electron_density_of_states_mass_mₑ": 7.0, "effective_density_of_conduction_states_at_300_K_per_cm3": 4.6e+20, "conduction_bottom_at": "zone-boundary point k = (0, 0, 0.5)", "distance_to_the_next_conduction_band_of_its_spin_eV": 1.47, "distance_to_the_conduction_bottom_of_the_other_spin_eV": 1.29, "hole_mass_mₑ": 7.1, "hole_masses_by_direction_mₑ": {"along b": 6.5, "at 6° from the normal to the bc plane": 6.9, "at 6° from c": 8.0}, "hole_density_of_states_mass_mₑ": 4.1, "effective_density_of_valence_states_at_300_K_per_cm3": 2.1e+20, "valence_top_at": "zone-boundary point k = (1, 0, 0)", "distance_to_the_next_valence_band_of_its_spin_eV": 0.0, "distance_to_the_valence_top_of_the_other_spin_eV": 0.34}, "ground_state": {"method": "r²SCAN+rVV10", "program": "dft", "energy_above_hull_meV_per_atom": 44, "magnetic_order": "ferromagnetic", "kind_of_order_is_decided_in_this_method": false}, "notes_on_the_results": {"notes": ["Electrons, whose edge lies at the zone-boundary point k = (0, 0, 0.5): 3.06 mₑ along b, 22.3 along c and 2100 along a, with a harmonic mean of 8.07. Their density-of-states mass, that of one band with both spins which would hold as many carriers as all their valleys do, is 6.96 mₑ. At the edge's own wavevector, the next band of its spin lies 1.87 eV higher. Among the states within 0.1 eV of the edge, that vertical distance falls to about 1.47 eV. The other spin's edge lies about 1.29 eV higher.", "The gap of these bands, 0.59 eV, is well under HSE06's, 2.11, so their edges may be other states than the real ones, or have other shapes.", "The remaining notes are on the crystal's structure and ground state.", "The crystal's relaxation began in space group P-3m1 with 24 atoms in the primitive cell, and didn't keep that symmetry.", "The magnetic order is undecided, since the lowest states are too close to rank with confidence.", "The ground state leaves out spin–orbit coupling, which is strong on Ru, and can change or remove the moments, and with them the order and any gap."], "on_the_method": {"known_error": "We have no test on magnets or on bands as narrow as its electrons' and holes', whose masses depend strongly on the functional, and whose real carriers often hop as small polarons."}}, "run_times": {"this_property": ["r²SCAN+rVV10 single point with band energies, 4 runs (24 atoms, 135 k-points, spin-polarised): from 35 s (bands at 293 k-points) to 3.2 min (bands at 320 k-points) on 16 vCPUs (Intel Xeon), summing to 5.3 min.", "BoltzTraP2, band interpolation and Boltzmann transport (24 atoms, 5 bands, 306 irreducible k-points): 4 s on 4 vCPUs (Intel Xeon).", "Together these used 85 vCPU-minutes."]}}